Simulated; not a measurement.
{"formula": "La2Rh2Ga", "space_group": "Cmce", "property": "Bader charges", "method": {"name": "r²SCAN, with Bader's analysis of the density", "program": "our DFT code", "known_error": "In our tests on over 100 crystals, our DFT code's and VASP's mean charges of an element differed by 0.01 e in the median, and by about 0.3 e at most, in perchlorates, where our DFT code's match a calculation with all the electrons."}, "notes": ["A Bader charge is not an oxidation state: in a salt it's usually smaller, and in an alloy it also counts how the atoms share the space.", "Our own script averages the atoms' charges, and gives any maximum of the density on a bond between two like atoms of a non-metal or metalloid to those atoms.", "Electrons between the atoms, as in an electride, count as an atom's unless the density has a maximum there."], "caution": "The crystal's structure or ground state is in some doubt; see the notes after the results.", "values": {"mean_charges_e": {"La": 1.31, "Rh": -1.21, "Ga": -0.2}, "mean_basin_volumes_Å3": {"La": 22.4, "Rh": 23.1, "Ga": 19.1}}, "structure": {"cell": {"a": 5.98, "b": 10.151, "c": 7.257}, "sites": [["La", "8f", 0, 0.1613, 0.4086], ["Rh", "8e", 0.25, 0.4014, 0.25], ["Ga", "4a", 0, 0, 0]], "relaxed_in": "r²SCAN", "starting_structure": "a calculated one from the Open Quantum Materials Database"}, "ground_state": {"method": "r²SCAN", "program": "our DFT code", "energy_above_hull_meV_per_atom": 20, "magnetic_order": "none"}, "notes_on_the_results": {"notes": ["The remaining notes are on the crystal's structure and ground state.", "Another structure of this formula, one from Alexandria in space group C2/c, lies 18 meV per atom below the crystal."]}, "run_times": {"this_property": ["Our DFT code, r²SCAN single point with Bader charges (10 atoms, 480 k-points): 37 s on 4 vCPUs (AMD EPYC)."]}}